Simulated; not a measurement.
{"formula": "TiVCP", "space_group": "P6_3mc", "property": "Bader charges", "method": {"name": "r²SCAN, with Bader's analysis of the density", "program": "our DFT code", "known_error": "In our tests on over 100 crystals, our DFT code's and VASP's mean charges of an element differed by 0.01 e in the median, and by about 0.3 e at most, in perchlorates, where our DFT code's match a calculation with all the electrons."}, "notes": ["A Bader charge is not an oxidation state: in a salt it's usually smaller, and in an alloy it also counts how the atoms share the space.", "Our own script averages the atoms' charges, and gives any maximum of the density on a bond between two like atoms of a non-metal or metalloid to those atoms.", "Electrons between the atoms, as in an electride, count as an atom's unless the density has a maximum there."], "values": {"mean_charges_e": {"Ti": 1.61, "V": 1.41, "C": -1.83, "P": -1.18}, "mean_basin_volumes_Å3": {"Ti": 8.5, "V": 8.4, "C": 12.1, "P": 17.9}}, "structure": {"cell": {"a": 3.118, "c": 11.154}, "sites": [["Ti", "2b", "1/3", "2/3", 0], ["V", "2b", "1/3", "2/3", 0.3009], ["C", "2a", 0, 0, 0.3975], ["P", "2b", "1/3", "2/3", 0.6582]], "relaxed_in": "r²SCAN", "starting_structure": "a calculated one from the Open Quantum Materials Database"}, "ground_state": {"method": "r²SCAN", "program": "our DFT code", "energy_above_hull_meV_per_atom": 0, "magnetic_order": "none"}, "run_times": {"this_property": ["Our DFT code, r²SCAN single point with Bader charges (8 atoms, 1,280 k-points): 20 s on 4 vCPUs (AMD EPYC)."]}}